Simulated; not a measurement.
{"formula": "Rh4Ir2Pd", "space_group": "R-3m", "property": "plasma frequency and Fermi velocity", "method": {"name": "r²SCAN", "program": "The DFT code and BoltzTraP2 26.3.1", "known_error": "In our tests on 28 metals, its plasma frequencies missed the measured ones by 13% in the median and were mostly too high, most of all in the magnets Fe and FeSn, at 1.7 and 2.6 times the measured."}, "notes": ["BoltzTraP2 interpolated the bands from 4296 irreducible k-points. The sums over the Fermi surface are at 300 K, without spin–orbit coupling. The plasma frequency is Drude's, unscreened. All electrons are taken to have one mean free path λ, which isn't calculated. Correlations that make electrons heavier are left out."], "structure": {"cell": {"a": 2.705, "c": 46.439}, "sites": [["Rh", "6c", 0, 0, 0.1428], ["Rh", "6c", 0, 0, 0.2844], ["Ir", "6c", 0, 0, 0.429], ["Pd", "3a", 0, 0, 0]], "relaxed_in": "r²SCAN", "starting_structure": "a calculated one from the Alexandria database"}, "values": {"plasma_frequency_eV": 7.66, "rms_fermi_velocity_1e5_m_per_s": 5.05, "resistivity_times_mean_free_path_1e-16_ohm_m2": 4.68, "lowest_plasma_frequency_eV": 6.12, "highest_plasma_frequency_eV": 8.32, "resistivity_times_mean_free_path_along_best_axis_1e-16_ohm_m2": 4.0, "resistivity_times_mean_free_path_along_worst_axis_1e-16_ohm_m2": 7.09}, "ground_state": {"method": "r²SCAN", "program": "dft", "energy_above_hull_meV_per_atom": 28, "magnetic_order": "none"}, "notes_on_the_results": {"notes": ["The plasma frequency is 8.32 eV in the ab plane and 6.12 along c, with a root mean square of 7.66. On their own k-mesh, these sums have 1.23 states per eV and atom at the Fermi level.", "The resistivity times λ is 4.00 × 10⁻¹⁶ Ω m² in the ab plane and 7.09 along c, with a harmonic mean of 4.68."]}, "run_times": {"this_property": ["r²SCAN single point with band energies, 2 runs (7 atoms, 512 k-points): 13 s (bands at 80 k-points) and 22 s (bands at 256 k-points) on 4 vCPUs (AMD EPYC).", "r²SCAN single point with band energies, 12 runs (7 atoms, 512 k-points): from 9 s (bands at 320 k-points) to 16 s (bands at 860 k-points) on 16 vCPUs, summing to 2.4 min.", "BoltzTraP2, band interpolation and Boltzmann transport, 4 runs (7 atoms, 17 bands): from 10 s (80 irreducible k-points) to 24 s (1,500 irreducible k-points) on 4 vCPUs (AMD EPYC), summing to 60 s.", "BoltzTraP2, band interpolation and Boltzmann transport (7 atoms, 17 bands, 4,296 irreducible k-points): 92 s on 32 vCPUs (AMD EPYC).", "Together these used 94 vCPU-minutes."]}}